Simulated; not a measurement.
{"formula": "MgV2(PO4)2(OH)2", "space_group": "P-1", "property": "Bader charges", "method": {"name": "r²SCAN+U (U = 1 eV on V), with Bader's analysis of the density", "program": "our DFT code", "known_error": "In our tests on over 100 crystals, our DFT code's and VASP's mean charges of an element differed by 0.01 e in the median, and by about 0.3 e at most, in perchlorates, where our DFT code's match a calculation with all the electrons."}, "notes": ["Sites are numbered by element in the order of the structure's list, and are given only where an element's atoms differ by 0.05 e or more.", "A Bader charge is not an oxidation state: in a salt it's usually smaller, and in an alloy it also counts how the atoms share the space.", "Our own script averages the atoms' charges, and gives any maximum of the density on a bond between two like atoms of a non-metal or metalloid to those atoms.", "The remaining notes are on the crystal's structure and ground state.", "In our tests on oxides, the gap in r²SCAN with a U missed measured ones by 0.5 eV on average, and was about as often too wide as too narrow.", "r²SCAN+U can choose the wrong magnetic order, or give one to a crystal that really has none."], "caution": "The crystal's structure or ground state is in some doubt; see the notes after the results.", "structure": {"cell": {"a": 5.155, "b": 5.377, "c": 7.276, "alpha": 110.49, "beta": 108.04, "gamma": 92.38}, "sites": [["Mg", "1a", 0, 0, 0], ["V", "1c", 0, 0.5, 0], ["V", "1f", 0.5, 0, 0.5], ["H", "2i", 0.0149, 0.1274, 0.6898], ["P", "2i", 0.3867, 0.601, 0.746], ["O", "2i", 0.1251, 0.8656, 0.2447], ["O", "2i", 0.2005, 0.6903, 0.8811], ["O", "2i", 0.3076, 0.3164, 0.1033], ["O", "2i", 0.3176, 0.2943, 0.6368], ["O", "2i", 0.3407, 0.7522, 0.6007]], "relaxed_in": "r²SCAN+U (U = 1 eV on V)", "starting_structure": "a calculated one from the Materials Project"}, "values": {"mean_charges_e": {"Mg": 1.77, "V": 2.03, "H": 0.62, "P": 3.9, "O": -1.49}, "charges_of_unlike_sites_e": {"V1": 2.0, "V2": 2.07, "O1": -1.32, "O2": -1.54, "O3": -1.55, "O4": -1.51, "O5": -1.51}, "mean_basin_volumes_Å3": {"Mg": 4.6, "V": 8.0, "H": 1.9, "P": 2.8, "O": 14.7}}, "ground_state": {"method": "r²SCAN+U", "program": "our DFT code", "energy_above_hull_meV_per_atom": 0, "magnetic_order": "antiferromagnetic", "kind_of_order_is_decided_in_this_method": false}, "notes_on_the_results": {"notes": ["The remaining notes are on the crystal's structure and ground state.", "Learned potentials relaxed some other structures of this formula and put them higher, and DFT didn't calculate them, so one may still be lower.", "The magnetic order is undecided, since the lowest states are too close to rank with confidence.", "The gap depends on the order: in r²SCAN+U and on the same k-points, another state, with a net moment of 4.0 μB per formula unit, has a gap that is 0.21 eV narrower."]}, "run_times": {"this_property": ["Our DFT code, r²SCAN+U single point with Bader charges (34 atoms, 120 k-points, spin-polarised): 2.0 min on 16 vCPUs (Intel Xeon)."]}}